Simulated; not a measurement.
{"formula": "Er3Al2", "space_group": "P4_2/mnm", "property": "a calculation that gave no result", "of": {"calculation": "the vibrations' shifts with pressure"}, "method": {"name": "the vibrations' shifts with pressure, for the crystal as relaxed in r²SCAN", "program": "our DFT code"}, "notes": ["The remaining notes are on the crystal's structure and ground state.", "Er is calculated as trivalent, with its 4f electrons held in the core, so their moment and levels are left out. Its PAW file is pslibrary's, regenerated with an added f projector that was set by agreement with VASP."], "caution": "The crystal's structure or ground state is in some doubt; see the notes after the results.", "structure": {"cell": {"a": 8.119, "c": 7.536}, "sites": [["Er", "4d", 0, 0.5, 0.25], ["Er", "4f", 0.1515, 0.1515, 0], ["Er", "4g", 0.2986, 0.7014, 0], ["Al", "8j", 0.381, 0.381, 0.1976]], "relaxed_in": "r²SCAN", "starting_structure": "a calculated one from the Materials Project"}, "ground_state": {"method": "r²SCAN", "program": "our DFT code", "energy_above_hull_meV_per_atom": 12, "magnetic_order_without_4f_moments": "antiferromagnetic"}, "notes_on_the_results": {"notes": ["It was stopped before it finished.", "The remaining notes are on the crystal's structure and ground state.", "Learned potentials relaxed some other structures of this formula and put them higher, and DFT didn't calculate them, so one may still be lower.", "Only some starts reach its moments, and DFT often gives such a metal moments that the real one lacks, so this one's may not be real. In the real crystal, ordered 4f spins can induce such weak moments, and set their order."]}, "run_times": {"this_calculation": ["Our DFT code, r²SCAN relaxation in a fixed cell, 6 runs (20 atoms, 180 k-points, spin-polarised): from 2.4 min (1 step) to 5.6 min (4 steps) on 16 vCPUs (AMD EPYC), summing to 23 min.", "Our DFT code, r²SCAN finite-difference Γ-point phonons with their ground state, 2 runs (20 atoms, 200 k-points, spin-polarised): 3.1 to 3.2 h each on 16 vCPUs.", "Our DFT code, r²SCAN finite-difference Γ-point phonons with their ground state, unfinished (20 atoms, 200 k-points, spin-polarised): 5.0 h on 16 vCPUs (Intel Xeon).", "Together these used 188 vCPU-hours."]}}